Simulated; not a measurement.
{"subject": "Segregation of N as an interstitial to the coincidence interface of Si-terminated CoSi2(111) with Ti(0001)", "series": ["Guests as interstitials at the coincidence interface of Si-terminated CoSi2(111) with Ti(0001), in which the guest changes", "N as an interstitial at the interfaces of CoSi2 (fluorite), in which the other material or the faces that meet changes"], "method": "Plane-wave PAW r²SCAN, at a cutoff of 510 eV, with no spin–orbit coupling, zero-point energy or entropy. The periodic cell has 153 sites and one guest for every 0.86 nm² of the interface, 9.9 Å from its images. Its size is fixed, and its second interface, whose atoms are held, is 15.2 Å away across the CoSi2. The learned potential PET-MAD proposed forms at the interface from 66 starts. r²SCAN relaxed 4 of those forms, mostly the likeliest to be lowest. The perfect crystal, in a cell of 96 sites, was searched likewise. The potential also started the guest on the host's sites, with that atom pushed into a hole or onto the face, and in further holes. Forms that DFT found lower from those are included. Throughout, the perfect crystal included, the guest is an added atom. It may prefer another sort of site, which isn't compared here. A guest beside a vacancy wasn't tried, and a large one may lie lower there. Nor was it tried on the sites of the Ti or inside that, where it may lie lower. Relaxations ran to 0.015 eV/Å, looser than the program's default, on 4 k-points with a Gaussian smearing of 0.25 eV. Each energy is a single point on 30 k-points, at a smearing of 0.15 eV, with a search for lower electronic states, extrapolated to no smearing. In those the program solves a few k-points and interpolates to the rest, which isn't its default, and the search's trials take a coarser mesh. The other cells' meshes are about as dense. The other methods are such single points on r²SCAN's lowest structures, scaled to their own volume of CoSi2: PBEsol (480 eV, lengths × 0.9993) and RPBE (480 eV, lengths × 1.0144). Neighbours are an element's atoms up to 1.25 times as far as its nearest. A Bader charge is left out where the program warned that the basins are ill-defined. A segregation energy is a form's energy less that of the guest's lowest form in the perfect crystal, so a negative one means that the interface binds it. The perfect crystal's lowest form was also relaxed in r²SCAN in a cell of 324 sites. That changes its lowest energy by -0.11 eV in r²SCAN, and the segregation energies count from there. PBEsol and RPBE take r²SCAN's change. Whether the guest would dissolve or precipitate isn't tested.", "known_errors": "In our tests on 6 cases at interfaces, twice the area moved the lowest segregation energy by 0.04 eV on average (8% of the mean size, and at most 0.11 eV), and the change in the work of separation by 0.07 eV on average (8% of the mean size, and at most 0.18 eV). Harder searches on other potentials found a form over 0.05 eV lower, in the bulk or at the interface, in none of 20 random cases, and on the faces in 4 of 20. None of those tests had a compound wire or SiO2. An added guest in a conducting compound has many forms. ", "lab_check": "Too few measurements could be compared to pass or fail our segregation energies at interfaces. Against the only one, a loosely measured enthalpy at Al's interface with Al₂O₃, r²SCAN bound the guest too weakly, by 57% of the measured size.", "clean_interface": {"method": "r²SCAN", "surface_cells_of_wire_and_partner": [7, 12], "angle_between_their_shortest_lattice_vectors_deg": 10.9, "wire_strain_percent": 0, "partner_principal_strains_percent": [-2.2, -2.2], "wire_thickness_A": 15.2, "partner_thickness_A": 9.3, "wire_atoms_in_a_full_layer": 21, "wire_atoms_added_at_the_interface": 0, "wires_outer_layers": [{"atoms": 21, "spacing_from_the_partners_first_layer_A": 2.54}], "pairs_across_the_interface": {"Co-Ti": {"shortest_A": 2.64, "within_3.43_A": {"pairs_per_nm2": 22.2, "mean_A": 2.83}}, "Si-Ti": {"shortest_A": 2.46, "within_3.25_A": {"pairs_per_nm2": 37.4, "mean_A": 2.69}}}, "a_layer_of_the_wire": "It has 3 planes, over which its values are means. The outermost plane is 1.81 Å from the partner's first layer.", "work_of_separation_J_m2": 4.07, "work_of_parting_one_layer_within_the_wire_J_m2": 3.36, "partner": "Every layer of it has distorted, by 0.51 to 0.93 Å.", "doubts": ["Some of these results are doubtful; see the notes after them."], "found_by": "learned potentials' searches over translations and the number of the wire's formula units, with the lowest forms relaxed in r²SCAN. The orientation and termination were chosen, and the interface was kept sharp.", "notes_on_the_results": {"doubts": ["It has an electronic state 0.18 eV a cell below the one in which it was relaxed."]}}, "doubts": ["Some of these results are doubtful; see the notes after them."], "in_the_perfect_crystal": [{"form": "near a site of Co, whose atom it has pushed into a hole", "r²SCAN": {"site_without_the_guest": {"neighbours": "8 Si at a mean 2.30 Å", "Voronoi_volume_A3": 10.6}, "guest_to_the_pushed_atom_A": 3.38, "guest_off_that_site_A": 0.86, "guest_to_neighbours_A": {"Si": [1.92, 1.92, 1.92, 1.92]}, "guest_Voronoi_volume_A3": 11.3, "largest_move_of_the_host_but_for_the_pushed_atom_A": 0.18, "guest_Bader_charge_e": -2.34}}, {"form": "interstitial", "r²SCAN": {"nearest_site_of_the_clean_cell_A": 1.33, "guest_to_neighbours_A": {"Si": [1.66, 1.66], "Co": [1.92, 1.92]}, "guest_Voronoi_volume_A3": 10.2, "largest_move_of_the_host_A": 0.33, "guest_Bader_charge_e": -2.16, "above_the_lowest_eV": 0.19}}], "at_the_interface": [{"form": "interstitial, 1.6 Å from the plane, towards the Ti", "such_places_per_nm2": 3.5, "r²SCAN": {"nearest_site_of_the_clean_cell_A": 1.35, "guest_to_neighbours_A": {"Ti": [2.08, 2.08, 2.09, 2.09, 2.1, 2.12]}, "guest_Voronoi_volume_A3": 9.2, "largest_move_of_the_host_A": 0.84, "segregation_energy_eV": -5.45}}, {"form": "interstitial, 0.8 Å from the plane, towards the Ti", "such_places_per_nm2": 3.5, "r²SCAN": {"nearest_site_of_the_clean_cell_A": 1.66, "guest_to_neighbours_A": {"Si": [1.86], "Ti": [2.05, 2.06, 2.08, 2.09, 2.15]}, "guest_Voronoi_volume_A3": 8.8, "largest_move_of_the_host_A": 0.54, "guest_Bader_charge_e": -2.07, "segregation_energy_eV": -4.1}}, {"form": "interstitial, 1.3 Å from the plane, towards the Ti", "such_places_per_nm2": 3.5, "r²SCAN": {"nearest_site_of_the_clean_cell_A": 1.55, "guest_to_neighbours_A": {"Ti": [1.89, 1.92, 1.98, 2.02, 2.26]}, "guest_Voronoi_volume_A3": 9.7, "largest_move_of_the_host_A": 0.7, "segregation_energy_eV": -3.77}}, {"form": "interstitial, 0.9 Å from the plane, towards the Ti", "such_places_per_nm2": 3.5, "r²SCAN": {"nearest_site_of_the_clean_cell_A": 1.58, "guest_to_neighbours_A": {"Si": [1.89], "Ti": [2.04, 2.05, 2.06, 2.1, 2.1]}, "guest_Voronoi_volume_A3": 8.6, "largest_move_of_the_host_A": 0.72, "segregation_energy_eV": -3.73}}], "lowest_form": {"segregation_energy_eV": {"r²SCAN": -5.45, "PBEsol": -5.23, "RPBE": -5.0}, "agreement": "The methods agree on the sign. In r²SCAN, PBEsol and RPBE the interface binds the guest. They span 0.45 eV, or 8% of the largest."}, "cohesion": {"method": "The cell is parted between its two materials by 13 Å of vacuum, with a dipole correction, and relaxed. The change in the work of separation is the guest's energy on the faces less that in its lowest form at the interface (Rice and Wang's measure), so a positive one strengthens it and a negative one embrittles it. This is ideal brittle parting, with no plasticity, and it matters only as far as the guest gathers there. r²SCAN relaxed 7 of the potential's forms on the faces. The two materials stay joined at the cell's second interface.", "lab_check": "This sort missed its lab check, of the sign of a guest's effect on adhesion. With the guest in the lowest form that counted on either face, r²SCAN (in some cases r²SCAN+rVV10) had the right sign in 12 of 13 cases where it lowers a measured adhesion, and in 6 of 11 where it raises one (3 of 11 before we found values on oxides' faces unsound, and stopped counting them). With the guest kept on the wire's face those were 9 of 13 and 9 of 11. Most of the measurements are loose, and a bare face can be far more reactive than a real one.", "doubts": ["Some of these results are doubtful; see the notes after them."], "with_the_guest_on_the_face_of_the_wire": {"form": "added, 0.6 Å beyond the outermost plane of the face of CoSi2, near a site of Co, whose atom it has pushed out", "r²SCAN": {"site_without_the_guest": {"neighbours": "7 Si at a mean 2.29 Å"}, "guest_to_the_pushed_atom_A": 3.47, "guest_off_that_site_A": 1.22, "guest_to_neighbours_A": {"Si": [1.82, 1.83, 1.84]}, "largest_move_of_the_host_but_for_the_pushed_atom_A": 0.45, "guest_Bader_charge_e": -2.22, "change_in_work_function_eV": -0.12, "segregation_energy_eV": -1.35}, "change_in_work_of_separation_eV_per_guest": {"r²SCAN": 4.1, "PBEsol": 3.86, "RPBE": 3.6}}, "with_the_guest_on_the_face_of_the_other_material": {"form": "added, 1.1 Å beneath the outermost plane of the face of Ti", "r²SCAN": {"guest_to_neighbours_A": {"Ti": [2.02, 2.02, 2.03, 2.03, 2.04, 2.04]}, "guest_Voronoi_volume_A3": 8.4, "largest_move_of_the_host_A": 0.22, "change_in_work_function_eV": -0.02, "segregation_energy_eV": -5.04}}, "notes_on_the_results": {"doubts": ["In r²SCAN, PBEsol and RPBE, on the faces, the cell without the guest is magnetic, and the guest can change its moments.", "The clean CoSi2 parts more easily within itself, so this isn't where the joint would break, and its own atoms may also gain by staying on the other face."]}}, "structure": {"about": "The lowest form at the interface, relaxed in r²SCAN, in Å, from the guest outwards. The interface is normal to z.", "cell": [[9.396, 3.255, 0.0], [-7.517, 6.51, 0.0], [0.0, 0.0, 24.549]], "atoms": "N 0.00 0.00 0.00; Ti -1.39 1.02 -1.16; Ti 1.34 -0.99 1.24; Ti 0.31 1.56 1.36; Ti -1.54 -0.79 1.17; Ti 1.42 0.92 -1.24; Ti -0.10 -1.74 -1.21; Co 0.00 0.10 -3.38; Si 1.90 -1.04 -2.68; Si -1.89 -0.87 -2.82; Ti -0.14 -3.36 1.28; Ti -2.54 2.01 1.69; Si -0.05 2.28 -2.87; Ti 0.69 3.54 -0.76; Ti 2.51 -2.69 -0.56; Ti -3.75 0.71 -0.34; Ti 3.83 -0.39 -0.63; Ti -1.05 0.87 3.68; Ti 3.51 2.05 0.21; Ti -0.15 -1.83 3.67; Ti 3.17 1.10 2.46; Ti -3.58 -1.90 -1.36; Ti -2.22 3.64 -0.59; Ti -0.64 4.06 1.69; Ti 1.76 0.14 4.10; Ti 2.06 3.71 1.69; Si -0.07 -2.08 -4.13; Si 1.87 1.23 -4.13; Si -1.98 1.24 -4.12; Co 1.71 -3.19 -3.13; Ti 4.21 -1.62 1.71; Co -2.00 -3.05 -3.24; Si -0.30 -4.19 -2.47; Co 3.71 0.18 -3.20; Si 3.63 2.29 -2.43; Co -3.83 0.20 -3.13; Ti -4.47 -0.12 2.26; Co 1.82 3.38 -3.23; Co -1.93 3.36 -3.22; Ti 2.57 -2.42 3.63; Si -3.82 2.34 -2.43; Ti -2.95 -1.24 4.03; Ti 0.81 2.97 4.20; Ti -2.00 -3.86 3.53; Si -0.07 0.15 -5.65; Ti -2.10 3.52 3.97; Si 3.69 -2.07 -4.03; Ti -5.18 2.30 1.63; Si -3.88 -1.98 -4.09; Ti -3.87 1.45 4.34; Ti 5.78 0.63 1.51; Ti -1.06 -0.59 6.07; Si 5.58 -0.99 -2.56; Ti -6.02 1.32 -1.17; Ti 4.65 -0.28 4.21; Ti 1.47 -1.82 6.07; Ti 0.98 1.09 6.42; Si 1.79 -3.12 -5.53; Ti 3.60 2.46 5.03; Si 3.68 0.16 -5.57; Si -1.98 -3.08 -5.58; Co -0.08 -2.03 -6.37; Co 1.81 1.26 -6.38; Si -3.86 0.17 -5.53; Co -1.98 1.25 -6.35; Si 1.80 3.42 -5.57; Ti -1.85 1.96 6.23; Si -1.97 3.42 -5.59; Ti -0.85 -3.39 6.07; Si -5.71 1.22 -4.05; Ti 7.20 -0.64 -0.44; Si 1.79 -0.92 -7.12; Si -1.97 -0.92 -7.12; Si -0.10 2.34 -7.12; Co 3.66 -2.01 -6.30; Ti -3.33 -2.47 6.42; Co -3.85 -1.99 -6.33; Co -0.10 4.51 -6.34; Ti 4.07 -2.40 6.23; Ti 3.54 0.29 7.03; Ti -3.91 0.15 7.03; Ti 1.81 3.53 7.03; Ti -6.84 1.90 3.96; Si -0.09 -4.19 -7.12; Si 3.67 2.35 -7.13; Si -3.86 2.34 -7.12; Si 1.63 -0.73 8.36; Co -5.72 1.25 -6.33; Si -0.22 2.46 8.30; Si -2.07 -1.00 8.36; Si 7.44 -1.98 -4.08; Ti -5.61 2.08 6.42; Si -0.11 -1.99 -8.67; Si 1.77 1.28 -8.67; Si -1.99 1.27 -8.66; Si 5.54 -0.91 -7.11; Co -0.15 -1.93 8.90; Co -2.01 1.23 8.89; Co 1.71 1.42 8.99; Si 0.01 -4.07 8.36; Ti 6.73 -2.10 6.23; Si 3.61 2.41 8.39; Si -3.83 2.44 8.30; Si 3.65 -1.99 -8.63; Co 1.77 -0.89 -9.41; Co -1.99 -0.90 -9.41; Si -3.87 -1.98 -8.64; Co -0.12 2.36 -9.42; Co 3.53 -1.90 8.89; Si -0.15 0.25 9.81; Si 5.48 -0.93 8.30; Co -3.98 -2.01 8.99; Si -0.12 0.19 -10.18; Co -0.11 -4.16 -9.41; Co 3.65 2.37 -9.42; Si 1.74 -3.02 9.81; Si -5.74 1.27 -8.64; Co -3.87 2.37 -9.42; Si 3.55 0.23 9.84; Si -2.03 -3.03 9.81; Si -2.03 3.49 9.74; Si -3.86 0.19 9.84; Si 1.75 3.55 9.84; Co -5.68 1.29 8.99; Si 1.77 -3.06 -10.18; Si 3.64 0.20 -10.17; Si -1.99 -3.07 -10.18; Si -3.87 0.20 -10.18; Si 1.77 3.45 -10.18; Co 5.52 -0.90 -9.41; Si -2.00 3.45 -10.21; Si -0.13 -1.95 11.27; Si -2.01 1.30 11.27; Si 1.73 1.32 11.31; Si 7.40 -1.98 -8.65; Co 7.44 -1.88 8.89; Si 1.74 -0.88 -11.71; Si -2.00 -0.88 -11.70; Si -0.14 2.39 -11.72; Si 3.61 -1.95 11.27; Co -0.14 0.21 12.07; Si -3.90 -1.97 11.31; Si -0.13 -4.12 -11.71; Si 3.63 2.38 -11.71; Co 1.74 -3.03 12.07; Si -3.88 2.39 -11.72; Co -2.01 -3.04 12.07; Co 3.61 0.20 12.08; Co -2.01 3.47 12.00; Co -3.87 0.21 12.08; Co 1.74 3.49 12.08; Si -5.75 1.31 11.31; Si 5.51 -0.88 -11.71; Si 7.39 -1.94 11.27"}, "notes_on_the_results": {"doubts": ["In its lowest form at the interface the guest has slipped into or just under the first layer of the Ti, and deeper places there may be lower still.", "In r²SCAN, at the interface, the cell without the guest is magnetic, which may be an artefact."]}, "run_times": ["relaxations with the learned potential PET-MAD, which propose the guest's sites, 4 runs (96 to 153 atoms): 126 to 351 s each on 16 vCPUs (AMD EPYC, Intel Xeon).", "r²SCAN relaxation, 17 runs (96 to 154 atoms): 49 to 1,410 s each on 8 vCPUs (AMD EPYC, Intel Xeon).", "r²SCAN single point, with a search for lower electronic states, in the DFT code, 5 runs (96 to 97 atoms): 340 to 565 s each on 8 vCPUs (AMD EPYC).", "PBEsol stresses of the perfect crystal, for its lattice, in the DFT code (3 atoms): 6 s on 16 vCPUs (AMD EPYC).", "PBEsol single point, with a search for lower electronic states, in the DFT code, 2 runs (96 to 97 atoms): 178 to 275 s each on 8 vCPUs (AMD EPYC).", "RPBE stresses of the perfect crystal, for its lattice, in the DFT code (3 atoms): 6 s on 16 vCPUs (AMD EPYC).", "RPBE single point, with a search for lower electronic states, in the DFT code, 2 runs (96 to 97 atoms): 186 to 225 s each on 8 vCPUs (AMD EPYC).", "r²SCAN single point, with a search for lower electronic states, in the DFT code (153 atoms): 7,226 s on 16 vCPUs (AMD EPYC).", "r²SCAN single point, with a search for lower electronic states, in the DFT code, 8 runs (154 to 325 atoms): 64 to 379 s each on one H100.", "PBEsol single point, with a search for lower electronic states, in the DFT code, 4 runs (153 to 154 atoms): 21 to 48 s each on one H100.", "PBEsol single point, with a search for lower electronic states, in the DFT code (153 atoms): 497 s on 32 vCPUs (Intel Xeon).", "RPBE single point, with a search for lower electronic states, in the DFT code, 4 runs (153 to 154 atoms): 30 to 59 s each on one H100.", "RPBE single point, with a search for lower electronic states, in the DFT code (153 atoms): 639 s on 32 vCPUs (Intel Xeon).", "r²SCAN relaxation (153 atoms): 25 s on one H200.", "r²SCAN relaxation, 14 runs (153 to 325 atoms): 18 to 65 s each on one H100.", "r²SCAN single point, with a search for lower electronic states, in the DFT code (153 atoms): 63 s on one H200."]}